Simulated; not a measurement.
{"formula": "Rb2Yb2SbAs", "space_group": "P4mm", "property": "electric field gradients and quadrupole couplings", "method": {"name": "r²SCAN+rVV10", "program": "dft", "known_error": "In our tests on 74 crystals, 83 quadrupole couplings of various elements lay typically 10% from the measured ones, and within 25% four times in five, though small ones can be far off."}, "notes": ["The gradients are for atoms at rest. Vzz is the tensor's principal value of largest size. A coupling is the size of eQVzz/h, for the isotope's tabulated quadrupole moment Q (Stone, IAEA, INDC(NDS)-0833, 2021). A site's number counts its element's sites in the structure's order.", "Spin–orbit coupling is left out, which can move the gradients at and beside Yb and Sb. In our tests it moved some heavy elements' by next to nothing, and Bi's in Bi₂Se₃ by over half.", "The remaining notes are on the crystal's structure and ground state.", "r²SCAN binds trivalent Yb too weakly, by about 0.6 eV for each Yb atom beyond its usual error, and divalent YbCl₂ by 0.4, in our tests against measurement.", "r²SCAN puts ytterbium's filled 4f states too high, so the real gap may be much wider than r²SCAN's.", "With spin–orbit coupling a gap in r²SCAN+rVV10 is usually too narrow, so it needn't be nearer the real one than the gap without."], "structure": {"cell": {"a": 5.141, "c": 8.29}, "sites": [["Rb", "1a", 0, 0, 0], ["Rb", "1b", 0.5, 0.5, 0.2603], ["Yb", "2c", 0.5, 0, 0.6464], ["Sb", "1a", 0, 0, 0.4351], ["As", "1b", 0.5, 0.5, 0.817]], "relaxed_in": "r²SCAN+rVV10", "starting_structure": "a calculated one from the Open Quantum Materials Database"}, "values": {"sites": {"Rb1": {"Vzz_1e21_V_per_m2": -1.3, "asymmetry": 0.0, "isotope": "87Rb", "quadrupole_coupling_size_MHz": 4.21, "highest_NQR_line_MHz": 2.11}, "Rb2": {"Vzz_1e21_V_per_m2": -0.148, "asymmetry": 0.0, "isotope": "87Rb", "quadrupole_coupling_size_MHz": 0.478, "highest_NQR_line_MHz": 0.239}, "Yb": {"Vzz_1e21_V_per_m2": null}, "Sb": {"Vzz_1e21_V_per_m2": 6.95, "asymmetry": 0.0, "isotope": "121Sb", "quadrupole_coupling_size_MHz": 91.2, "highest_NQR_line_MHz": 27.4}, "As": {"Vzz_1e21_V_per_m2": 3.11, "asymmetry": 0.0, "Vzz_axis": "along c", "isotope": "75As", "quadrupole_coupling_size_MHz": 23.4, "highest_NQR_line_MHz": 11.7}}}, "ground_state": {"method": "r²SCAN+rVV10", "program": "dft", "energy_above_hull_meV_per_atom": 64, "magnetic_order": "none"}, "notes_on_the_results": {"notes": ["In 10²¹ V/m², Vzz comes out as −10.2 (asymmetry 0.76) at Yb. That isn't given as a value, since the f shell may be partly filled, and this calculation can't be relied on for which of its orbitals are filled.", "By Löwdin's projections, As's p orbital along the axis of Vzz holds 1.39 electrons, and the two across it 1.41 each on average. These counts move charge from anions to cations, so they compare only between sites with like neighbours, and to about 0.03 electron. In our tests an imbalance of under 0.2 electron followed the gradient poorly.", "The remaining notes are on the crystal's structure and ground state.", "Spin–orbit coupling takes the ground state's density of states at the Fermi level from 0.00 to 10.98 per eV per atom."]}, "run_times": {"this_property": ["r²SCAN+rVV10 single point with electric field gradients (6 atoms, 192 k-points): 49 s on 4 vCPUs (Intel Xeon).", "r²SCAN+rVV10 single point (6 atoms, 192 k-points): 60 s on 4 vCPUs (Intel Xeon).", "Together these used 7.3 vCPU-minutes."]}}